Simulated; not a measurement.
{"material": "amorphous SiO₂/largely crystalline HfO₂ with an oxide layer of 50% Gd and 50% P", "family": "dipole layers between amorphous silica and largely crystalline hafnia", "design": {"dopant": "P", "codopant": "Gd", "share": 50}, "added_cations_1e14_per_cm2": {"Gd": 3.63, "P": 3.63}, "method": "Learned potentials made this structure. NEP89 quenched the two films, and PET-MAD relaxed them, and then, with every mass set to 25 u, melted the middle of the stack at 5000 K, held it at 3200 K for 4.5 ps, cooled it to 1400 K in 9 ps and then to 100 K, and relaxed it. r²SCAN in VASP at 420 eV (PAW, Γ point, dipole correction) then relaxed it for up to 12 steps, towards 0.12 eV/Å. Atoms tagged 0 stayed where the potentials put them, and those tagged 2 moved as one body. A threshold shift is the vacuum step of a blank, which is the same stack with a layer of HfO₂, less this stack's. The learned potential is poor for open 4f shells, so it melted Y in place of Gd, and only the DFT relaxation tells the two apart. There Gd is trivalent, with its 4f electrons held in the core, so their levels are left out of the gap. In trials with P alone, no chain of bonds joined the silica to the hafnia in 3 of 16 cells. The shift of such a cell is that of two separate faces with the oxide between them, and not of a bonded gate stack. Our DFT code has no PAW file of Eu, Gd or Yb with 4f in the core, so VASP calculated these cells. The undoped ones are our DFT code's.", "check_against_measurements": "This method missed its check: for six elements, differences between mean shifts were 0.32 V off, where 0.25 was allowed and predicting no change gives 0.44. That supports a large change's direction, and not its size. The other quantities are unchecked. Measured with Gd alone, in other stacks: about −0.35 V from a cap of unknown dose, though +0.11 V without the gate's silicon overlayer (Caraveo-Frescas et al., Applied Physics Letters, 2012). No measured shift was compared for P.", "limits": "There is no silicon channel, gate metal or fixed charge, and the layer was put at the interface by hand. The potentials have no explicit long-range electrostatics. PET-MAD's energies favour large dipoles more than r²SCAN's do, so it probably exaggerates differences between layers. The slab's free faces can set its gap. The melt's height is fixed by an assumed volume for each oxide, which the added thickness mostly repeats.", "note": "This is one small glass. Its step scatters from glass to glass by 0.6 to 1.2 V, depending on the layer, so only the mean of many is a prediction. A state's shares are of its weight inside VASP's PAW spheres, and another division would give other shares.", "zero_of_the_shifts": "The blank only adds HfO₂ to HfO₂, which should shift nothing, yet its vacuum step lies 0.26 ± 0.05 V from that of the stack with no layer, for an unknown cause. So the zero of these shifts is unsure by about that much, and those from the blank were mostly more negative than the measured ones.", "threshold_shift_of_all_cells_V": {"mean": -0.364, "standard_error": 0.089, "cells": 127, "mean_from_the_stack_with_no_layer": -0.092}, "r2SCAN": {"vacuum_step_hafnia_less_silica_eV": 0.077, "slab_gap_eV": 3.89, "highest_filled_state_shares": {"O": 0.91, "Si": 0.0, "Hf": 0.09, "Gd": 0.01, "P": 0.0}, "lowest_empty_state_shares": {"O": 0.61, "Si": 0.36, "Hf": 0.0, "Gd": 0.03, "P": 0.0}, "threshold_shift_V": -1.368, "largest_force_left_eV_per_angstrom": 0.353, "dopants": {"Gd": {"effective_coordination_number": 5.22, "oxygen_bond_angstrom": 2.269, "share_of_its_oxygens_on_Si": 0.37, "share_of_its_oxygens_on_Hf": 0.32}, "P": {"effective_coordination_number": 3.91, "oxygen_bond_angstrom": 1.531, "share_of_its_oxygens_on_Si": 0.2, "share_of_its_oxygens_on_Hf": 0.33}}, "Si_O_Si_bridges": 42, "oxygens_on_one_Si": 11, "O_O_bonds": 0}, "structure_from_the_learned_potentials": {"cell_angstrom": [10.5, 10.5, 30.0], "elements": "O Si O Si O O O Si Si Si Si O O O O O O O Si O O O O O O O O Si Si O O O Si Si Si Si O O O O O Si O Si Si O O Si O O O Si Si Si O O Si O O O O O O O O O O Si Si O O Si O O O Hf Hf O O O O Hf Hf O O Hf O O O Hf Hf O Hf O O O O O O Hf Hf Hf O Hf Hf O O O O O O O O O Hf Hf Hf O O O O Hf Hf O O O Hf O O Hf O Hf Hf O Hf O O O O Hf O O O O O Gd P O O O O O O O O O O P O Gd P Gd O Gd P O O O", "tags": "000111001000100001110011001000101100001100001110000111111100111110111110122111221122221221111121112222111211111111122221222222111121212122122222111111111111111111111111", "positions_angstrom": [[5.39, 8.342, 5.853], [2.246, 3.444, 5.937], [2.34, 6.485, 7.921], [2.1, 8.224, 11.827], [8.887, 4.935, 10.731], [6.886, 4.693, 16.984], [1.194, 2.421, 5.219], [0.856, 8.887, 6.436], [7.627, 4.26, 10.045], [4.861, 2.137, 6.552], [2.404, 6.354, 6.292], [0.125, 1.775, 7.544], [9.61, 9.739, 10.442], [1.341, 10.381, 5.998], [5.27, 7.155, 8.169], [6.27, 3.005, 6.564], [5.158, 4.375, 8.412], [3.78, 3.479, 10.284], [3.651, 2.031, 9.541], [2.948, 5.224, 14.518], [3.773, 2.955, 5.644], [7.704, 4.504, 8.447], [5.962, 9.675, 12.71], [5.343, 4.66, 13.203], [3.962, 6.274, 5.923], [1.108, 8.76, 8.033], [2.324, 8.102, 10.211], [6.443, 4.4, 7.416], [5.823, 9.786, 6.467], [7.312, 9.922, 5.878], [7.204, 0.19, 10.245], [1.628, 7.661, 5.697], [5.335, 5.699, 12.059], [2.531, 3.918, 15.499], [0.986, 2.712, 8.524], [5.941, 8.342, 9.024], [6.418, 5.698, 6.424], [5.719, 9.681, 8.096], [2.037, 1.796, 9.479], [1.902, 6.775, 12.506], [4.353, 1.982, 8.103], [0.433, 1.247, 6.041], [5.031, 0.62, 5.993], [8.786, 10.09, 6.431], [10.272, 10.336, 11.824], [5.163, 8.571, 10.394], [3.509, 8.824, 12.402], [1.553, 7.498, 8.935], [9.752, 8.802, 6.168], [9.444, 0.815, 5.579], [1.853, 4.984, 5.602], [1.612, 6.13, 13.967], [0.029, 5.039, 10.344], [5.027, 8.561, 11.988], [0.914, 9.239, 12.192], [1.901, 2.66, 14.699], [6.334, 1.414, 10.77], [6.245, 5.035, 10.667], [0.121, 3.906, 9.172], [8.699, 10.322, 8.046], [7.55, 8.297, 9.315], [4.125, 5.878, 10.899], [1.771, 4.527, 16.836], [0.405, 6.492, 9.642], [4.749, 1.18, 10.441], [2.088, 3.343, 7.536], [0.785, 4.497, 11.608], [8.313, 9.76, 9.506], [4.668, 4.732, 9.893], [7.124, 2.739, 10.267], [6.402, 1.554, 12.411], [5.295, 6.881, 6.567], [3.414, 7.8, 21.007], [7.777, 0.564, 24.776], [7.448, 9.314, 22.963], [4.676, 6.006, 20.704], [7.509, 0.382, 19.418], [2.976, 5.683, 19.721], [10.217, 0.569, 24.726], [4.92, 9.32, 22.767], [0.456, 5.063, 14.309], [0.487, 6.44, 16.582], [1.086, 4.064, 23.252], [2.526, 4.062, 24.778], [4.967, 7.568, 24.725], [8.922, 5.814, 24.352], [1.374, 0.443, 16.521], [7.776, 4.064, 24.781], [2.199, 2.314, 22.964], [10.355, 2.276, 20.605], [10.206, 9.527, 20.683], [8.962, 0.783, 20.742], [10.372, 9.981, 17.233], [6.157, 0.452, 21.171], [2.527, 0.563, 24.778], [6.13, 9.436, 19.019], [2.236, 7.44, 17.385], [0.935, 0.594, 21.197], [7.449, 2.315, 22.965], [3.671, 5.813, 24.353], [3.672, 9.312, 24.352], [6.336, 4.065, 23.253], [0.863, 9.262, 19.064], [7.104, 7.599, 19.16], [2.032, 7.529, 19.503], [2.199, 9.314, 22.964], [0.993, 4.081, 21.05], [6.055, 7.604, 21.087], [0.611, 5.897, 18.879], [5.785, 5.997, 19.096], [0.732, 2.539, 18.883], [5.76, 4.129, 21.061], [8.332, 6.166, 19.849], [6.391, 2.106, 19.179], [4.856, 2.129, 20.549], [1.085, 0.564, 23.253], [8.922, 2.314, 24.354], [10.217, 4.069, 24.722], [10.171, 2.321, 22.768], [0.573, 7.527, 21.065], [7.777, 7.564, 24.778], [1.086, 7.564, 23.25], [8.922, 9.314, 24.352], [2.526, 7.562, 24.776], [10.17, 9.323, 22.766], [10.17, 5.823, 22.767], [4.72, 9.373, 20.574], [3.631, 3.111, 19.333], [8.508, 8.916, 19.849], [10.031, 5.592, 20.601], [2.199, 5.812, 22.964], [1.981, 4.048, 18.892], [6.336, 7.564, 23.252], [10.073, 8.05, 16.998], [6.336, 0.563, 23.251], [3.962, 3.334, 16.023], [7.449, 5.813, 22.966], [10.218, 7.569, 24.723], [4.533, 6.987, 16.509], [3.672, 2.313, 24.354], [4.921, 2.32, 22.769], [4.966, 4.068, 24.725], [4.967, 0.565, 24.724], [4.92, 5.822, 22.768], [3.74, 9.382, 16.402], [3.22, 1.009, 15.892], [7.757, 5.87, 16.405], [1.361, 7.32, 14.996], [9.114, 1.951, 14.144], [7.22, 6.069, 15.001], [9.012, 10.211, 12.934], [0.267, 1.33, 11.858], [5.688, 7.187, 12.525], [8.89, 0.523, 18.032], [9.214, 5.428, 16.522], [7.163, 0.41, 14.484], [3.714, 0.507, 20.35], [5.977, 0.513, 13.484], [4.714, 0.822, 14.176], [5.21, 5.172, 15.378], [8.782, 0.495, 14.272], [7.134, 4.229, 19.223], [3.903, 8.325, 18.681], [0.319, 3.089, 13.202], [3.677, 8.066, 17.138], [8.988, 3.786, 20.362], [9.34, 10.223, 15.402], [7.513, 7.142, 17.248]]}, "structure_after_r2SCAN": {"cell_angstrom": [10.5, 10.5, 30.0], "elements": "O Si O Si O O O Si Si Si Si O O O O O O O Si O O O O O O O O Si Si O O O Si Si Si Si O O O O O Si O Si Si O O Si O O O Si Si Si O O Si O O O O O O O O O O Si Si O O Si O O O Hf Hf O O O O Hf Hf O O Hf O O O Hf Hf O Hf O O O O O O Hf Hf Hf O Hf Hf O O O O O O O O O Hf Hf Hf O O O O Hf Hf O O O Hf O O Hf O Hf Hf O Hf O O O O Hf O O O O O Gd P O O O O O O O O O O P O Gd P Gd O Gd P O O O", "tags": "000111001000100001110011001000101100001100001110000111111100111110111110122111221122221221111121112222111211111111122221222222111121212122122222111111111111111111111111", "positions_angstrom": [[5.39, 8.342, 5.853], [2.246, 3.444, 5.937], [2.34, 6.485, 7.921], [2.104, 8.298, 11.828], [8.922, 4.922, 10.732], [6.878, 5.093, 17.012], [1.194, 2.421, 5.219], [0.856, 8.887, 6.436], [7.656, 4.249, 10.051], [4.861, 2.137, 6.552], [2.404, 6.354, 6.292], [0.125, 1.775, 7.544], [9.615, 9.697, 10.433], [1.341, 10.381, 5.998], [5.27, 7.155, 8.169], [6.27, 3.005, 6.564], [5.158, 4.375, 8.412], [3.813, 3.462, 10.299], [3.663, 2.019, 9.55], [2.843, 5.466, 14.61], [3.773, 2.955, 5.644], [7.704, 4.504, 8.447], [5.942, 9.74, 12.759], [5.305, 4.739, 13.261], [3.962, 6.274, 5.923], [1.108, 8.76, 8.033], [2.323, 8.099, 10.212], [6.443, 4.4, 7.416], [5.823, 9.786, 6.467], [7.312, 9.922, 5.878], [7.221, 0.176, 10.24], [1.628, 7.661, 5.697], [5.336, 5.738, 12.084], [2.495, 4.196, 15.638], [0.986, 2.712, 8.524], [5.941, 8.342, 9.024], [6.418, 5.698, 6.424], [5.719, 9.681, 8.096], [2.05, 1.791, 9.458], [1.832, 6.908, 12.567], [4.353, 1.982, 8.103], [0.433, 1.247, 6.041], [5.031, 0.62, 5.993], [8.786, 10.09, 6.431], [10.274, 10.402, 11.768], [5.202, 8.6, 10.407], [3.528, 8.872, 12.383], [1.553, 7.498, 8.935], [9.752, 8.802, 6.168], [9.444, 0.815, 5.579], [1.853, 4.984, 5.602], [1.457, 6.259, 14.014], [0.063, 5.058, 10.326], [5.051, 8.616, 12.005], [0.979, 9.388, 12.15], [1.938, 2.902, 14.823], [6.357, 1.406, 10.76], [6.268, 5.012, 10.696], [0.121, 3.906, 9.172], [8.699, 10.322, 8.046], [7.556, 8.282, 9.281], [4.157, 5.886, 10.893], [1.724, 4.865, 16.934], [0.382, 6.51, 9.597], [4.771, 1.163, 10.429], [2.088, 3.343, 7.536], [0.924, 4.531, 11.515], [8.321, 9.739, 9.504], [4.701, 4.713, 9.915], [7.134, 2.726, 10.219], [6.446, 1.584, 12.393], [5.295, 6.881, 6.567], [3.488, 8.27, 21.036], [7.829, 1.024, 24.827], [7.501, 9.774, 23.014], [4.737, 6.461, 20.76], [7.559, 0.818, 19.428], [3.045, 6.157, 19.76], [10.27, 1.029, 24.776], [4.972, 9.78, 22.817], [0.34, 5.13, 14.079], [0.435, 6.838, 16.828], [1.138, 4.524, 23.302], [2.578, 4.523, 24.829], [5.019, 8.029, 24.776], [8.975, 6.274, 24.402], [1.435, 0.742, 16.599], [7.829, 4.524, 24.831], [2.252, 2.774, 23.015], [10.429, 2.731, 20.687], [10.258, 9.984, 20.746], [9.049, 1.26, 20.689], [10.377, 10.379, 17.308], [6.238, 0.899, 21.225], [2.579, 1.023, 24.828], [6.176, 9.872, 19.069], [2.227, 7.871, 17.425], [0.978, 1.04, 21.264], [7.501, 2.776, 23.015], [3.723, 6.274, 24.404], [3.724, 9.773, 24.402], [6.388, 4.526, 23.304], [0.884, 9.7, 19.128], [7.173, 8.05, 19.227], [2.098, 7.99, 19.567], [2.251, 9.774, 23.014], [1.076, 4.549, 21.103], [6.124, 8.059, 21.136], [0.665, 6.327, 18.97], [5.858, 6.451, 19.176], [0.818, 2.954, 18.977], [5.834, 4.584, 21.124], [8.432, 6.656, 19.899], [6.442, 2.543, 19.246], [4.934, 2.575, 20.626], [1.138, 1.024, 23.303], [8.975, 2.775, 24.404], [10.27, 4.53, 24.773], [10.224, 2.781, 22.818], [0.655, 7.986, 21.126], [7.83, 8.024, 24.828], [1.139, 8.024, 23.3], [8.974, 9.774, 24.403], [2.579, 8.023, 24.827], [10.223, 9.783, 22.817], [10.222, 6.283, 22.817], [4.806, 9.83, 20.648], [3.687, 3.581, 19.471], [8.551, 9.4, 19.905], [10.09, 6.055, 20.695], [2.251, 6.273, 23.014], [2.035, 4.481, 19.016], [6.388, 8.024, 23.303], [10.041, 8.452, 17.19], [6.388, 1.024, 23.302], [3.949, 3.663, 16.179], [7.502, 6.273, 23.016], [10.27, 8.029, 24.773], [4.481, 7.259, 16.576], [3.724, 2.773, 24.404], [4.974, 2.78, 22.82], [5.019, 4.528, 24.775], [5.02, 1.026, 24.775], [4.972, 6.283, 22.819], [3.818, 9.662, 16.362], [3.308, 1.321, 16.009], [7.728, 6.286, 16.438], [1.112, 7.417, 15.054], [9.111, 2.048, 14.024], [7.189, 6.481, 15.04], [9.064, 10.26, 12.926], [0.2, 1.413, 11.7], [5.705, 7.231, 12.527], [8.84, 0.932, 17.953], [9.191, 5.855, 16.558], [7.224, 0.458, 14.469], [3.807, 0.955, 20.391], [6.014, 0.591, 13.508], [4.785, 0.984, 14.208], [5.182, 5.478, 15.428], [8.83, 0.594, 14.227], [7.216, 4.666, 19.274], [3.952, 8.724, 18.686], [0.416, 3.152, 13.18], [3.694, 8.402, 17.173], [9.09, 4.263, 20.433], [9.476, 10.439, 15.382], [7.486, 7.535, 17.302]]}, "run_times": ["melt and quench of 2 cells with the learned potential PET-MAD, 64 runs (168 atoms): 2,026 to 5,715 s each on 4 vCPUs (AMD EPYC, Intel Xeon).", "r²SCAN relaxation in VASP, 127 runs (168 atoms): 1,042 to 12,945 s each on 16 vCPUs (AMD EPYC, Intel Xeon).", "HSE06 single point in VASP, 4 runs (168 atoms): 2,112 to 3,821 s each on 16 vCPUs (AMD EPYC)."]}